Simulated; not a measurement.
{"formula": "BiInO3", "space_group": "Pnma", "property": "phonon spectrum", "method": {"name": "harmonic phonons by finite displacements in r²SCAN", "program": "The DFT code for the forces and phonopy 4.13 for the interpolation, with our own scripts for the force constants and sums", "known_error": "In our tests of r²SCAN on insulators without moments, the highest optical frequency at Γ, without any longitudinal shift, was typically 1.3% from the measured one (91 crystals) and the entropy at 298 K 1.2% (62), with nine in ten within about 6 and 4%, but one soft polar mode was 30% too low."}, "notes": ["The force constants are from frozen waves at 8 distinct wavevectors, on a superlattice that is at least 11 Å across.", "The LO–TO splitting is from Born charges and ε∞ found by perturbation theory with r²SCAN.", "The optical frequencies at Γ are without the shift of the longitudinal modes.", "The sums over the modes are given whether or not the crystal survives to each temperature, and leave out anharmonicity and thermal expansion.", "An instability between the calculated wavevectors could be missed, as could a weak one to a uniform strain.", "The Debye temperature is that of a Debye spectrum with the same mean frequency, and can lie far from the usual one, which rests on the sound waves.", "The dispersion's lines are in the reciprocal axes of the conventional cell, and run from Γ up to the wave that doubles the primitive cell. A point with * is interpolated, which is least sure for the lowest branches, and can make a real mode imaginary. At ζ = 0 the longitudinal modes have their shift for that direction.", "Wavevectors q are in the reciprocal axes of the conventional cell.", "The vibrations are calculated without spin–orbit coupling, which can shift them with such heavy atoms.", "The remaining notes are on the crystal's structure and ground state.", "A real form can lie above another if it is made at high pressure or temperature. DFT can also misrank two forms, as r²SCAN puts rutile above anatase, and hcp Co above bcc.", "With spin–orbit coupling a gap in r²SCAN is usually too narrow, so it needn't be nearer the real one than the gap without."], "values": {"has_imaginary_modes": false, "highest_frequency_cm-1": 595, "optical_frequencies_at_gamma_cm-1": [59, 65, 67, 75, 77, 83, 89, 105, 110, 111, 116, 118, 126, 129, 136, 156, 172, 176, 178, 195, 199, 200, 211, 214, 215, 225, 229, 230, 253, 255, 256, 257, 281, 324, 324, 339, 352, 363, 371, 379, 384, 405, 414, 414, 423, 454, 458, 462, 462, 493, 496, 501, 507, 536, 546, 550, 566], "highest_longitudinal_frequency_at_gamma_cm-1": 595, "frequencies_at_zone_boundary_cm-1": {"q = (1/2, 0, 1/2)": [34, 34, 67, 67, 68, 68, 82, 82, 82, 82, 118, 118, 118, 118, 126, 126, 126, 126, 155, 155, 168, 168, 179, 179, 183, 183, 210, 210, 231, 231, 236, 236, 264, 264, 280, 280, 338, 338, 371, 371, 376, 376, 377, 377, 381, 381, 447, 447, 454, 454, 461, 461, 504, 504, 527, 527, 560, 560, 567, 567], "q = (0, 0, 1/2)": [50, 50, 57, 57, 62, 62, 71, 71, 89, 89, 103, 103, 109, 109, 148, 148, 149, 149, 160, 160, 164, 164, 175, 175, 177, 177, 211, 211, 228, 228, 233, 233, 244, 244, 281, 281, 343, 343, 365, 365, 374, 374, 396, 396, 403, 403, 424, 424, 429, 429, 492, 492, 498, 498, 523, 523, 562, 562, 573, 573], "q = (0, 1/2, 0)": [51, 51, 52, 52, 67, 67, 76, 76, 97, 97, 98, 98, 120, 120, 124, 124, 153, 153, 162, 162, 178, 178, 202, 202, 205, 205, 220, 220, 227, 227, 250, 250, 255, 255, 259, 259, 338, 338, 344, 344, 380, 380, 395, 395, 416, 416, 436, 436, 463, 463, 470, 470, 480, 480, 518, 518, 557, 557, 564, 564], "q = (0, 1/2, 1/2)": [51, 51, 52, 52, 74, 74, 79, 79, 80, 80, 87, 87, 144, 144, 148, 148, 156, 156, 167, 167, 168, 168, 178, 178, 178, 178, 192, 192, 231, 231, 239, 239, 247, 247, 253, 253, 350, 350, 359, 359, 363, 363, 395, 395, 419, 419, 432, 432, 447, 447, 457, 457, 496, 496, 530, 530, 562, 562, 578, 578], "q = (1/2, 1/2, 0)": [52, 52, 52, 52, 78, 78, 78, 78, 89, 89, 89, 89, 140, 140, 140, 140, 165, 165, 165, 165, 176, 176, 176, 176, 187, 187, 187, 187, 228, 228, 228, 228, 265, 265, 265, 265, 346, 346, 346, 346, 389, 389, 389, 389, 438, 438, 438, 438, 462, 462, 462, 462, 483, 483, 483, 483, 572, 572, 572, 572], "q = (1/2, 0, 0)": [53, 53, 55, 55, 58, 58, 79, 79, 92, 92, 103, 103, 111, 111, 147, 147, 153, 153, 160, 160, 171, 171, 180, 180, 188, 188, 205, 205, 217, 217, 226, 226, 272, 272, 289, 289, 332, 332, 364, 364, 370, 370, 401, 401, 410, 410, 434, 434, 450, 450, 476, 476, 495, 495, 503, 503, 558, 558, 578, 578], "q = (1/2, 1/2, 1/2)": [58, 58, 58, 58, 79, 79, 79, 79, 91, 91, 91, 91, 119, 119, 119, 119, 152, 152, 152, 152, 169, 169, 169, 169, 198, 198, 198, 198, 232, 232, 232, 232, 261, 261, 261, 261, 352, 352, 352, 352, 383, 383, 383, 383, 428, 428, 428, 428, 461, 461, 461, 461, 499, 499, 499, 499, 571, 571, 571, 571]}, "dispersion_cm-1": {"(ζ, 0, 0)": {"ζ = 0": [0, 0, 0, 59, 65, 67, 75, 78, 83, 89, 105, 110, 111, 116, 118, 126, 136, 138, 156, 172, 176, 188, 195, 199, 200, 211, 214, 217, 229, 230, 253, 255, 256, 257, 281, 324, 324, 339, 352, 355, 363, 371, 379, 384, 405, 414, 422, 423, 454, 458, 462, 469, 496, 501, 507, 536, 546, 550, 566, 595], "ζ = 1/4*": [30, 35, 54, 66, 67, 71, 72, 81, 81, 85, 87, 104, 110, 116, 135, 135, 138, 146, 159, 169, 179, 185, 187, 187, 193, 205, 209, 214, 214, 226, 227, 243, 265, 275, 281, 316, 328, 328, 352, 361, 366, 384, 385, 394, 403, 409, 414, 452, 454, 456, 458, 471, 492, 496, 509, 518, 554, 562, 563, 590], "ζ = 1/2": [53, 53, 55, 55, 58, 58, 79, 79, 92, 92, 103, 103, 111, 111, 147, 147, 153, 153, 160, 160, 171, 171, 180, 180, 188, 188, 205, 205, 217, 217, 226, 226, 272, 272, 289, 289, 332, 332, 364, 364, 370, 370, 401, 401, 410, 410, 434, 434, 450, 450, 476, 476, 495, 495, 503, 503, 558, 558, 578, 578]}, "(0, ζ, 0)": {"ζ = 0": [0, 0, 0, 65, 67, 75, 77, 83, 89, 105, 110, 111, 112, 116, 126, 129, 136, 137, 156, 176, 178, 195, 199, 200, 211, 214, 215, 225, 229, 230, 253, 253, 255, 256, 257, 281, 324, 324, 339, 352, 371, 379, 384, 405, 414, 414, 423, 452, 458, 462, 462, 471, 493, 496, 507, 536, 546, 550, 563, 566], "ζ = 1/4*": [28, 28, 45, 61, 65, 76, 76, 83, 84, 102, 103, 104, 115, 116, 129, 132, 135, 149, 161, 168, 174, 194, 199, 200, 206, 209, 217, 224, 228, 239, 240, 253, 255, 258, 259, 267, 331, 334, 340, 349, 373, 383, 387, 409, 410, 415, 418, 456, 460, 463, 464, 472, 484, 489, 507, 531, 553, 555, 561, 566], "ζ = 1/2": [51, 51, 52, 52, 67, 67, 76, 76, 97, 97, 98, 98, 120, 120, 124, 124, 153, 153, 162, 162, 178, 178, 202, 202, 205, 205, 220, 220, 227, 227, 250, 250, 255, 255, 259, 259, 338, 338, 344, 344, 380, 380, 395, 395, 416, 416, 436, 436, 463, 463, 470, 470, 480, 480, 518, 518, 557, 557, 564, 564]}, "(0, 0, ζ)": {"ζ = 0": [0, 0, 0, 59, 65, 67, 75, 77, 83, 89, 105, 110, 111, 116, 118, 126, 129, 145, 156, 172, 178, 195, 199, 200, 205, 214, 215, 225, 229, 230, 237, 255, 256, 257, 262, 281, 324, 324, 339, 363, 371, 379, 384, 405, 414, 414, 423, 454, 454, 458, 462, 493, 496, 501, 507, 512, 546, 550, 566, 580], "ζ = 1/4*": [32, 39, 54, 66, 67, 73, 73, 76, 77, 84, 87, 98, 105, 122, 132, 132, 142, 145, 157, 169, 179, 186, 187, 190, 197, 202, 208, 219, 220, 231, 233, 238, 246, 250, 279, 285, 319, 352, 356, 363, 363, 378, 387, 399, 402, 403, 415, 442, 450, 450, 484, 492, 495, 498, 512, 519, 550, 563, 570, 576], "ζ = 1/2": [50, 50, 57, 57, 62, 62, 71, 71, 89, 89, 103, 103, 109, 109, 148, 148, 149, 149, 160, 160, 164, 164, 175, 175, 177, 177, 211, 211, 228, 228, 233, 233, 244, 244, 281, 281, 343, 343, 365, 365, 374, 374, 396, 396, 403, 403, 424, 424, 429, 429, 492, 492, 498, 498, 523, 523, 562, 562, 573, 573]}}, "density_of_states": {"bin_width_cm-1": 40, "percent_of_modes": [1, 12, 9, 10, 12, 8, 7, 1, 5, 8, 6, 7, 6, 2, 6]}, "mean_frequency_cm-1": 271, "mean_frequency_by_element_cm-1": {"Bi": 103, "In": 171, "O": 360}, "debye_temperature_of_the_mean_frequency_K": 519, "widest_gap_cm-1": 10, "branch_groups": [{"branches": 56, "range_cm-1": [0, 536], "kinetic_energy_percent": {"O": 57, "Bi": 21, "In": 21}}, {"branches": 4, "range_cm-1": [546, 595], "kinetic_energy_percent": {"O": 97}}], "zero_point_energy_meV_per_atom": 50.3, "vibrational_free_energy_meV_per_atom": {"50 K": 50, "100 K": 47, "200 K": 33, "298 K": 10, "600 K": -98, "1000 K": -300}, "vibrational_entropy_J_per_K_mol_atoms": {"50 K": 2.8, "100 K": 8.2, "200 K": 18.2, "298 K": 26.0, "600 K": 41.9, "1000 K": 54.3}, "isochoric_heat_capacity_J_per_K_mol_atoms": {"50 K": 5.1, "100 K": 10.9, "200 K": 17.9, "298 K": 21.0, "600 K": 23.8, "1000 K": 24.5}, "isochoric_specific_heat_at_298_K_J_per_g_K": 0.283, "mean_on_site_force_constant_N_per_m": {"Bi": 196, "In": 239, "O": 140}, "rms_displacement_along_one_axis_at_298_K_Å": {"Bi": 0.083, "In": 0.068, "O": 0.097}, "rms_displacement_along_one_axis_at_0_K_Å": {"Bi": 0.032, "In": 0.033, "O": 0.061}, "rms_displacement_by_axis_at_298_K_Å": {"Bi": {"a": 0.076, "b": 0.097, "c": 0.074}, "In": {"a": 0.068, "b": 0.066, "c": 0.07}, "O": {"a": 0.095, "b": 0.105, "c": 0.09}}}, "structure": {"cell": {"a": 6.038, "b": 8.125, "c": 5.6}, "sites": [["Bi", "4c", 0.0409, 0.25, 0.4881], ["In", "4a", 0, 0, 0], ["O", "4c", 0.4548, 0.25, 0.6327], ["O", "8d", 0.1842, 0.5576, 0.6701]], "relaxed_in": "r²SCAN", "starting_structure": "a calculated one from the Materials Project"}, "ground_state": {"method": "r²SCAN", "program": "dft", "energy_above_hull_meV_per_atom": 36, "magnetic_order": "none"}, "notes_on_the_results": {"notes": ["The zone's boundary is listed only where a wave doubles the cell. The softest mode there has 73% of its kinetic energy on Bi, 16% on In and 11% on O, and moves the atoms mostly along b.", "The remaining notes are on the crystal's structure and ground state.", "Another structure of this formula, one from the Materials Project in space group Pna2_1, lies 8 meV per atom below the crystal.", "Without spin–orbit coupling, a wide gap in r²SCAN of an oxide of Bi is typically within about 10% of the measured edge of absorption."]}, "run_times": {"this_property": ["r²SCAN single point (20 atoms, 64 k-points): 17 s on 4 vCPUs (AMD EPYC).", "r²SCAN single point, 80 runs: from 9 s (20 atoms, 64 k-points) to 52 s (40 atoms, 32 k-points) on 16 vCPUs, summing to 38 min.", "r²SCAN DFPT permittivity and Born charges with their ground state (20 atoms, 36 k-points, further k-points of its own for the field's response): 21 s on 16 vCPUs (AMD EPYC).", "phonopy, phonon spectrum and thermal properties from given force constants (20 atoms): 4 s on 4 vCPUs (AMD EPYC).", "phonopy, phonon density of states from given force constants (20 atoms): 2 s on 4 vCPUs (AMD EPYC).", "phonopy, phonon dispersion from given force constants (20 atoms): 2 s on 4 vCPUs (AMD EPYC).", "Together these used 10 vCPU-hours."]}}